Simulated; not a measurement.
{"formula": "Ru2CrGa", "space_group": "P4/mmm", "property": "magnetic moments under pressure", "method": {"name": "r²SCAN, from cells of slightly less and more volume with the shape and atoms relaxed, at 0 K", "program": "dft", "known_error": "In our tests of r²SCAN on three strongly magnetic metals, the net moment's fall with pressure was within 12% of the measured one in two of them, but three times too small in YFe₂, and in 29 crystals whose d ln m/d ln V was 1 or more, another meta-GGA found no magnetic order in half, and typically differed by a factor of two in the rest."}, "notes": ["The remaining notes are on the crystal's structure and ground state.", "r²SCAN puts the magnetic metals Cr, Fe and Co too low in energy beside many of their compounds, so one that has been made can seem unstable, most of all where that element is among its competing phases.", "r²SCAN can give a metal moments that are too large, or that the real one lacks, and can choose the wrong order."], "caution": "The crystal's structure or ground state is in some doubt; see the notes after the results.", "structure": {"cell": {"a": 2.965, "c": 6.018}, "sites": [["Ru", "2g", 0, 0, 0.2458], ["Cr", "1c", 0.5, 0.5, 0], ["Ga", "1d", 0.5, 0.5, 0.5]], "relaxed_in": "r²SCAN", "starting_structure": "a calculated one from the Open Quantum Materials Database"}, "values": {"log_moment_slope_with_log_volume": 2.13, "hydrostatic_bulk_modulus_GPa": 236}, "ground_state": {"method": "r²SCAN", "program": "dft", "energy_above_hull_meV_per_atom": 16, "magnetic_order": "antiferromagnetic", "kind_of_order_is_decided_in_this_method": false}, "notes_on_the_results": {"notes": ["With 2% less and more volume (steps of 0.02 in ln V), and the shape and atoms relaxed, in the same magnetic order, the pressure changes by +4.97 and −4.49 GPa, which is a bulk modulus of 236 GPa. Each 1% of volume changes a by 0.34% and c by 0.33%.", "The integral of the spin density's size, which is 0.60 μB per atom, changes by −4.11% when squeezed and by +4.41% when stretched, so d ln m/d ln V is 2.13.", "The remaining notes are on the crystal's structure and ground state.", "The crystal lies 16 meV per atom above another structure of this formula, one from the Materials Project in space group Fm-3m.", "The magnetic order is undecided, since the lowest states are too close to rank with confidence.", "In its magnetic order, a distortion shifts atoms by up to 0.02 Å, which is averaged out in the structure that is given."]}, "run_times": {"this_property": ["r²SCAN relaxation in a fixed cell, 6 runs (16 atoms, 396 k-points, spin-polarised): from 23 s (1 step) to 2.8 min (4 steps) on 16 vCPUs, summing to 6.5 min."]}}